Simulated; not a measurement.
{"formula": "Nd3S2Cl5", "space_group": "P2_1/c", "property": "electric field gradients and quadrupole couplings", "method": {"name": "r²SCAN+rVV10", "program": "our DFT code", "known_error": "In our tests on 74 crystals, 83 quadrupole couplings of various elements lay typically 10% from the measured ones, and within 25% four times in five, though small ones can be far off."}, "notes": ["The gradients are for atoms at rest. Vzz is the tensor's principal value of largest size. A coupling is the size of eQVzz/h, for the isotope's tabulated quadrupole moment Q (Stone, IAEA, INDC(NDS)-0833, 2021). A site's number counts its element's sites in the structure's order.", "Any hyperfine field from the 4f moments of Nd is left out.", "The remaining notes are on the crystal's structure and ground state.", "Nd is calculated as trivalent, with its 4f electrons held in the core, so their moment and levels are left out. Its PAW file is pslibrary's, regenerated with an added f projector that was set by agreement with VASP.", "The gap in r²SCAN+rVV10 is usually too narrow, but the 4f levels that are left out, above all Pr's and Tb's, can really lie inside a wide gap, and make the real one narrower still."], "caution": "Some of these results are doubtful; see the notes after them.", "structure": {"cell": {"a": 21.81, "b": 6.549, "c": 7.064, "beta": 97.77}, "sites": [["Nd", "4e", 0.0957, 0.0448, 0.2077], ["Nd", "4e", 0.2492, 0.0437, 0.8611], ["Nd", "4e", 0.4006, 0.044, 0.3376], ["S", "4e", 0.1679, 0.1857, 0.5367], ["S", "4e", 0.3264, 0.1858, 0.6001], ["Cl", "4e", 0.0109, 0.2318, 0.9001], ["Cl", "4e", 0.1264, 0.6679, 0.3839], ["Cl", "4e", 0.2552, 0.6357, 0.7297], ["Cl", "4e", 0.3816, 0.6498, 0.4783], ["Cl", "4e", 0.4819, 0.1773, 0.6626]], "relaxed_in": "r²SCAN+rVV10", "starting_structure": "a calculated one from the Materials Project"}, "values": {"sites": {"Nd1": {"Vzz_1e21_V_per_m2": null}, "Nd2": {"Vzz_1e21_V_per_m2": null}, "Nd3": {"Vzz_1e21_V_per_m2": null}, "S1": {"Vzz_1e21_V_per_m2": 1.02, "asymmetry": 0.86, "isotope": "33S", "quadrupole_coupling_size_MHz": 1.7, "highest_NQR_line_MHz": 0.951}, "S2": {"Vzz_1e21_V_per_m2": 1.31, "asymmetry": 0.68, "isotope": "33S", "quadrupole_coupling_size_MHz": 2.2, "highest_NQR_line_MHz": 1.18}, "Cl1": {"Vzz_1e21_V_per_m2": -4.55, "asymmetry": 0.78, "Vzz_axis": "at 76° to its shortest bond (to Nd)", "isotope": "35Cl", "quadrupole_coupling_size_MHz": 8.98, "highest_NQR_line_MHz": 4.92}, "Cl2": {"Vzz_1e21_V_per_m2": -6.51, "asymmetry": 0.69, "Vzz_axis": "at 82° to its shortest bond (to Nd)", "isotope": "35Cl", "quadrupole_coupling_size_MHz": 12.9, "highest_NQR_line_MHz": 6.92}, "Cl3": {"Vzz_1e21_V_per_m2": 4.45, "asymmetry": 0.39, "Vzz_axis": "at 17° to its shortest bond (to Nd)", "isotope": "35Cl", "quadrupole_coupling_size_MHz": 8.79, "highest_NQR_line_MHz": 4.51}, "Cl4": {"Vzz_1e21_V_per_m2": 5.19, "asymmetry": 0.97, "Vzz_axis": "at 16° to its shortest bond (to Nd)", "isotope": "35Cl", "quadrupole_coupling_size_MHz": 10.3, "highest_NQR_line_MHz": 5.87}, "Cl5": {"Vzz_1e21_V_per_m2": -6.66, "asymmetry": 0.56, "Vzz_axis": "at 84° to its shortest bond (to Nd)", "isotope": "35Cl", "quadrupole_coupling_size_MHz": 13.2, "highest_NQR_line_MHz": 6.91}}}, "ground_state": {"method": "r²SCAN+rVV10", "program": "our DFT code", "energy_above_hull_meV_per_atom": 0, "magnetic_order_without_4f_moments": "none"}, "notes_on_the_results": {"notes": ["In 10²¹ V/m², Vzz comes out as +8.06 (asymmetry 0.38) at Nd1, −6.62 (asymmetry 0.55) at Nd2 and +9.48 (asymmetry 0.30) at Nd3. That isn't given as a value, since the 4f electrons are frozen as a round shell, which leaves out their own gradient.", "By Löwdin's projections, Cl2's p orbital along the axis of Vzz holds 1.90 electrons, and the two across it 1.78 each on average; Cl4's p orbital along the axis of Vzz holds 1.75 electrons, and the two across it 1.86 each on average; Cl5's p orbital along the axis of Vzz holds 1.91 electrons, and the two across it 1.79 each on average. These counts move charge from anions to cations, so they compare only between sites with like neighbours, and to about 0.03 electron. In our tests an imbalance of under 0.2 electron followed the gradient poorly.", "Where the asymmetry is near 1, Vzz's sign and axis say little."]}, "run_times": {"this_property": ["Our DFT code, r²SCAN+rVV10 single point with electric field gradients (40 atoms, 50 k-points): 42 s on 16 vCPUs (AMD EPYC).", "Our DFT code, r²SCAN+rVV10 single point (40 atoms, 50 k-points): 64 s on 16 vCPUs (AMD EPYC).", "Together these used 28 vCPU-minutes."]}}